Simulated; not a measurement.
{"formula": "AlAs", "space_group": "P6_3mc", "property": "point defect", "of": {"defect": "interstitial H"}, "method": {"name": "HSE06 supercell at one k-point, with the atoms held where r²SCAN left them after a search in PBEsol, and corrected for its size", "program": "VASP 6.6.1, with our DFT code for the band gap and the permittivities, and pydefect 0.10.1 for the correction", "known_error": "Hydrogen's levels were 0.09 eV from measured ones on average in eight semiconductors."}, "notes": ["Charges from +1 to −1 were calculated, in a supercell of 48 atoms whose images lie 10.4 Å apart. There, at one mean-value k-point, away from Γ, VASP relaxed eleven defect structures with PBEsol, and then, with r²SCAN, the best at each charge that the defect held. A relaxation stops, often at its first step in the second functional, once it is predicted to gain under 4 meV more in the first or 8 meV in the second, and that gain is counted. One that runs out of steps may have up to 50 meV left. The size correction (after Kumagai and Oba) uses a static permittivity of 10.0 to 10.7 by axis.", "Only the nearest neighbours are listed, so longer bonds may be left out.", "The remaining notes are on the crystal's structure and ground state.", "The gap in r²SCAN is typically 20 to 30% too narrow, by our tests."], "values": {"host_band_gap_eV": 2.39, "stable_charges": [1, -1], "transition_levels": [{"charges": "+1/-1", "above_valence_band_eV": 0.95, "below_conduction_band_eV": 1.45}]}, "structure": {"cell": {"a": 4.007, "c": 6.586}, "sites": [["Al", "2b", "1/3", "2/3", 0], ["As", "2b", "1/3", "2/3", 0.3744]], "relaxed_in": "r²SCAN", "starting_structure": "a calculated one from the Alexandria database"}, "ground_state": {"method": "r²SCAN", "program": "our DFT code", "energy_above_hull_meV_per_atom": 6, "magnetic_order": "none"}, "notes_on_the_results": {"notes": ["VASP then ran HSE06 on four of the defect's structures and on the perfect cell, with the atoms held. Those are the states that were stable in r²SCAN or might become so, and the hybrid hasn't tested any other charge. The valence-band top is the perfect cell's highest level, moved by r²SCAN's step from its k-point to the true top, and the gap of 2.4 eV is HSE06's by our DFT code.", "As the Fermi level rises through the gap, the defect's charge goes from +1 to −1. (+1/−1) lies 0.95 eV above the valence-band top and 1.45 eV below the conduction-band bottom. It takes more than one electron at once (negative U), and there the charge 0 lies 0.56 eV higher.", "Counting from the valence-band top, the study from r²SCAN's energies, in the same gap, has (+1/−1) at 0.90 eV.", "At a charge of +1, it has 1 As at 1.56 Å and 1 Al at 1.81 Å. At a charge of −1, it has 2 Al at 1.82 Å.", "The remaining notes are on the crystal's structure and ground state.", "The crystal lies 6 meV per atom above another structure of this formula, a measured one (COD 1540257) in space group F-43m."]}, "run_times": {"this_property": ["Our DFT code, r²SCAN single point (4 atoms, 144 k-points): 5 s on 4 vCPUs (Intel Xeon).", "Our DFT code, HSE06 single point with band energies (4 atoms, 144 k-points, bands at 1 k-point): 11 s on 16 vCPUs (Intel Xeon).", "Our DFT code, r²SCAN single point with band energies (4 atoms, 245 k-points, bands at 4 k-points): 6 s on 4 vCPUs (Intel Xeon).", "Our DFT code, r²SCAN DFPT Γ-point phonons, permittivity and Born charges with their ground state (4 atoms, 196 k-points, 600-point k-mesh for the density and further k-points of its own for the field's response): 38 s on 4 vCPUs (AMD EPYC).", "pydefect, finite-size charge corrections, 17 runs: 2 to 4 s each on 4 vCPUs, summing to 54 s.", "Its runs, timed or not, include those on the perfect crystal, and the semilocal search for the defect's structures."]}}